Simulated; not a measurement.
{"formula": "Y5Pt3", "space_group": "P6_3/mcm", "property": "phonon spectrum", "method": {"name": "harmonic phonons by finite displacements in r²SCAN", "program": "Our DFT code for the forces and phonopy 4.13 for the interpolation, with our own scripts for the force constants and sums", "known_error": "In our tests of r²SCAN, 11 of 136 crystals with a measured structure had an imaginary mode, and in 7 crystals whose lowest mode was at 20i to 73i cm⁻¹, VASP's lay within 9 cm⁻¹ of it."}, "notes": ["The force constants are from frozen waves at 4 distinct wavevectors, on a superlattice that is at least 12 Å across.", "The electrons are smeared by 0.15 eV, which weakens any anomaly that comes from the Fermi surface.", "The zone's boundary is listed only where a wave doubles the cell.", "In a metal an imaginary mode can depend on the functional: in our test on a compound without moments, one of about 70i cm⁻¹ in r²SCAN was a real 75 in PBEsol.", "The k-points can move a metal's low modes far: in our tests a denser mesh raised one by half in one metal, and made a large imaginary one real in another.", "The dispersion's lines are in the reciprocal axes of the conventional cell, and run from Γ up to the wave that doubles the primitive cell. A point with * is interpolated, which is least sure for the lowest branches, and can make a real mode imaginary.", "A negative frequency is an imaginary one.", "The values leave out spin–orbit coupling.", "The remaining notes are on the crystal's structure and ground state.", "A real form can lie above another if it is made at high pressure or temperature. DFT can also misrank two forms, as r²SCAN puts rutile above anatase, and hcp Co above bcc."], "caution": "Some of these results are doubtful; see the notes after them.", "values": {"has_imaginary_modes": true, "most_imaginary_frequency_cm-1": -34, "most_imaginary_at": "Γ", "highest_frequency_cm-1": 221, "optical_frequencies_at_gamma_cm-1": [-34, -34, -6, 49, 49, 54, 63, 63, 69, 75, 77, 77, 80, 80, 85, 88, 88, 92, 92, 94, 94, 102, 103, 107, 107, 107, 114, 114, 123, 124, 125, 128, 128, 130, 130, 136, 142, 142, 145, 162, 162, 183, 183, 215, 221], "frequencies_at_zone_boundary_cm-1": {"M": [-33, 14, 19, 32, 33, 38, 39, 40, 47, 54, 68, 69, 70, 74, 77, 80, 84, 84, 85, 87, 90, 93, 94, 98, 99, 103, 105, 105, 108, 109, 116, 117, 120, 122, 124, 125, 136, 137, 138, 149, 150, 160, 162, 165, 167, 170, 220, 221], "L": [22, 22, 31, 31, 36, 36, 59, 59, 60, 60, 68, 68, 69, 69, 76, 76, 83, 83, 87, 87, 88, 88, 95, 95, 98, 98, 105, 105, 109, 109, 109, 109, 114, 114, 140, 140, 150, 150, 152, 152, 160, 160, 165, 165, 173, 173, 174, 174], "A": [29, 29, 29, 29, 47, 47, 47, 47, 48, 48, 72, 72, 72, 72, 77, 77, 85, 85, 85, 85, 88, 88, 96, 96, 96, 96, 96, 96, 119, 119, 119, 119, 125, 125, 126, 126, 135, 135, 135, 135, 170, 170, 172, 172, 179, 179, 179, 179]}, "dispersion_cm-1": {"(ζ, 0, 0)": {"ζ = 0": [-34, -34, -6, 0, 0, 0, 49, 49, 54, 63, 63, 69, 75, 77, 77, 80, 80, 85, 88, 88, 92, 92, 93, 93, 102, 103, 107, 107, 107, 114, 114, 123, 124, 125, 128, 128, 130, 130, 136, 142, 142, 145, 162, 162, 183, 183, 215, 221], "ζ = 1/6*": [-34, -30, 6, 11, 17, 28, 46, 48, 51, 62, 64, 65, 69, 76, 79, 80, 84, 85, 89, 89, 91, 92, 94, 94, 101, 104, 107, 107, 111, 113, 114, 118, 121, 123, 123, 127, 132, 133, 138, 146, 147, 149, 160, 160, 180, 181, 216, 221], "ζ = 1/4*": [-34, -25, 11, 17, 25, 42, 42, 47, 48, 58, 60, 67, 68, 74, 79, 81, 84, 87, 88, 88, 89, 93, 95, 95, 100, 105, 107, 108, 112, 112, 114, 115, 120, 121, 123, 126, 134, 134, 139, 149, 150, 152, 158, 159, 177, 179, 217, 221], "ζ = 1/2": [-33, 14, 19, 32, 33, 38, 39, 40, 47, 54, 68, 69, 70, 74, 77, 80, 84, 84, 85, 87, 90, 93, 94, 98, 99, 103, 105, 105, 108, 109, 116, 117, 120, 122, 124, 125, 136, 137, 138, 149, 150, 160, 162, 165, 167, 170, 220, 221]}, "(ζ, ζ, 0)": {"ζ = 0": [-34, -34, -6, 0, 0, 0, 49, 49, 54, 63, 63, 69, 75, 77, 77, 80, 80, 85, 88, 88, 92, 92, 93, 93, 102, 103, 107, 107, 107, 114, 114, 123, 124, 125, 128, 128, 130, 130, 136, 142, 142, 145, 162, 162, 183, 183, 215, 221], "ζ = 1/12*": [-34, -31, 5, 9, 15, 24, 46, 48, 52, 63, 64, 66, 68, 77, 80, 80, 83, 85, 89, 89, 91, 92, 93, 94, 101, 104, 107, 107, 110, 113, 114, 120, 121, 123, 125, 126, 131, 132, 138, 144, 148, 148, 160, 161, 181, 182, 216, 221], "ζ = 1/3*": [-31, 25, 25, 29, 29, 40, 41, 45, 45, 48, 60, 60, 80, 80, 82, 82, 82, 84, 89, 92, 92, 95, 95, 96, 98, 98, 100, 105, 109, 109, 110, 110, 112, 127, 133, 133, 137, 143, 143, 144, 148, 148, 166, 167, 167, 168, 221, 221], "ζ = 1/2": [-33, 14, 19, 32, 33, 38, 39, 40, 47, 54, 68, 69, 70, 74, 77, 80, 84, 84, 85, 87, 90, 93, 94, 98, 99, 103, 105, 105, 108, 109, 116, 117, 120, 122, 124, 125, 136, 137, 138, 149, 150, 160, 162, 165, 167, 170, 220, 221]}, "(0, 0, ζ)": {"ζ = 0": [-34, -34, -6, 0, 0, 0, 49, 49, 54, 63, 63, 69, 75, 77, 77, 80, 80, 85, 88, 88, 92, 92, 93, 93, 102, 103, 107, 107, 107, 114, 114, 123, 124, 125, 128, 128, 130, 130, 136, 142, 142, 145, 162, 162, 183, 183, 215, 221], "ζ = 1/4*": [-27, -27, 22, 22, 32, 46, 46, 53, 54, 65, 65, 70, 70, 76, 76, 80, 80, 83, 87, 87, 90, 90, 93, 93, 95, 100, 100, 112, 117, 119, 119, 122, 122, 122, 126, 131, 131, 133, 139, 140, 140, 140, 168, 168, 183, 183, 203, 206], "ζ = 1/2": [29, 29, 29, 29, 47, 47, 47, 47, 48, 48, 72, 72, 72, 72, 77, 77, 85, 85, 85, 85, 88, 88, 96, 96, 96, 96, 96, 96, 119, 119, 119, 119, 125, 125, 126, 126, 135, 135, 135, 135, 170, 170, 172, 172, 179, 179, 179, 179]}}, "density_of_states": {"bin_width_cm-1": 20, "percent_of_modes": [2, 8, 8, 12, 21, 15, 10, 10, 8, 1, 2, 0], "percent_imaginary": 2.4}, "mean_frequency_cm-1": null, "zero_point_energy_meV_per_atom": null, "vibrational_entropy_J_per_K_mol_atoms": null, "isochoric_heat_capacity_J_per_K_mol_atoms": null}, "structure": {"cell": {"a": 8.445, "c": 6.193}, "sites": [["Y", "4d", "1/3", "2/3", 0], ["Y", "6g", 0.248, 0, 0.25], ["Pt", "6g", 0.6055, 0, 0.25]], "relaxed_in": "r²SCAN", "starting_structure": "a calculated one from the Materials Project"}, "ground_state": {"method": "r²SCAN", "program": "our DFT code", "energy_above_hull_meV_per_atom": 41, "magnetic_order": "none"}, "notes_on_the_results": {"notes": ["The imaginary modes weren't calculated again with more k-points, although too few can make one where the bands are steep.", "There are imaginary modes at 2 of the 4 wavevectors that were calculated. The lowest calculated mode is 34i cm⁻¹ at Γ. It has 62% of its kinetic energy on Pt and 38% on Y, and moves the atoms mostly along c. So the crystal, as calculated, would distort at 0 K, unless zero-point motion prevents it. Heat can make such a structure stable, which harmonic phonons can't show.", "The sums over the modes don't count as values, since they need every mode to be real. With every imaginary mode, which is 2.4% of all, taken as a real one of the same size, the sums over the zone give a mean frequency of 101 cm⁻¹, a zero-point energy of 18.8 meV per atom, and at 298 K an entropy of 46.7 and a heat capacity of 24.4 J/(K·mol of atoms).", "The remaining notes are on the crystal's structure and ground state.", "The crystal lies 41 meV per atom above another structure of this formula, one from Alexandria in space group P4/ncc."]}, "run_times": {"this_property": ["Our DFT code, r²SCAN single point (16 atoms, 288 k-points): 51 s on 4 vCPUs (Intel Xeon).", "Our DFT code, r²SCAN single point, 24 runs: from 40 s (16 atoms, 288 k-points) to 6.0 min (32 atoms, 144 k-points) on 16 vCPUs, summing to 44 min.", "phonopy, phonon spectrum and thermal properties from given force constants (16 atoms): 2 s on 4 vCPUs (AMD EPYC).", "phonopy, phonon density of states from given force constants (16 atoms): 2 s on 4 vCPUs (AMD EPYC).", "phonopy, phonon dispersion from given force constants (16 atoms): 2 s on 4 vCPUs (AMD EPYC).", "Together these used 12 vCPU-hours."]}}